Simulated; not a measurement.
{"series": "H at the O vacancy of amorphous ZrO₂ in a stack of amorphous ZrO₂ on amorphous Al₂O₃, by its depth at interface 1, amorphous ZrO₂ under amorphous Al₂O₃", "what_changes": "its depth, and with it the local bonds and strain, which differ from site to site", "about": "These values are gathered from the members' own records, and the series may have further members that aren't given here. A pair of members is compared in the methods that have both. The methods disagree on it if two put it in opposite orders, each by more than any stated margin, and it's otherwise too close to tell if one is within that margin. Signs are counted likewise. A percentage is null where the mean size is within the margin. Agreement between methods doesn't show that they're right.", "quantities": [{"quantity": "the binding energy against the free atoms or radicals, in eV, with the Fermi level at mid-gap in amorphous ZrO₂", "methods_and_checks": ["Plane-wave PAW DFT, with waves that fade out about a cutoff of 510 eV and end at 561, the one k-point (¼, ¼, ¼) and 0.01 eV of Gaussian smearing. The meta-GGA r²SCAN and the screened hybrid HSE06 each relaxed all the atoms, at a fixed lattice. The learned potential PET-MAD proposed the forms. Each defect is in its lowest held charge, and a group such as OH is whole unless a note says otherwise. A layer's band edges are calculated apart, in the same functional on a k-mesh, and lined up by the potential at its inner atoms. They are the bulk material's, and lack a thin layer's confinement, though a monolayer's are those of the lone sheet. A crystal's have r²SCAN's shift from spin–orbit coupling, which nothing else has, and a glass's lie in the tails of its bands. Against 10 measured activation energies of H₂'s reaction with dangling bonds and of the H's loss, with zero-point terms, HSE06 was 0.35 eV off on average (16% of their size). That missed our marks, but beat predicting no change between like cases. The others' mean misses were: HISS 0.36 eV (17%), r²SCAN 0.39 eV (18%). At the Si and Ge of a channel, its barriers counted from H₂ in the gas were on average 0.33 eV too low (21%), and its energies to free an H atom 0.48 eV too high (18%). Some of the measured barriers count from H₂ dissolved in the oxide, which could move that first error by 0.1 eV (6%) either way. Those are all in Si, SiGe, SiC or SiO₂, and no other material's, passivant's or step's energy was checked. r²SCAN's anharmonic X–H stretches were on average 2.6% from 12 measured ones, some of them on free surfaces. That failed our check, as it did no better between like cases than predicting no change. Against 10 measured levels of dangling bonds at Si and SiC under SiO₂, HSE06 was 0.58 eV off on average (28% of the gap). That failed our check, as it did no better between like cases than predicting no change. On Si its +1/0 levels were on average 0.31 eV too low (28%), and its 0/−1 levels 0.13 eV too high (12%). On SiC those of a C adatom over a second-layer C, which may not be the measured centre, were 2.01 eV too high (62%). Against 46 measured levels of main-group defects in bulk crystals, placed in the middle of such stacks' channels, HSE06 gave a value for 43, and was 0.13 eV off on average (7% of the gap). That missed our marks, but beat predicting no change between like cases. Against 24 measured levels of transition metals placed likewise, HSE06 was 0.18 eV off on average (13% of the gap). That passed our check. Against 9 measured levels in insulators, which are less surely assigned, HSE06 gave a value for 7, and was 0.54 eV off on average (8% of the insulator's calculated gap), mostly too low. That missed our marks, but beat predicting no change between like cases. Against 36 measured valence offsets at insulators, HSE06 was 0.73 eV off on average (36% of their size), mostly too low. That missed our marks, but beat predicting no change between like cases. HSE06's isotropic hyperfine couplings were a median of 22% from 9 measured ones. That missed our marks, but beat predicting no change between like cases."], "members": [{"member": "at a depth of -0.1 Å (O221, which was bonded to two Zr and one Al)", "note": "At mid-gap HSE06 has the charge +2 when bare, and +3 with the passivant. In HSE06's charge +3 the passivant has left the vacancy's neighbours, and bonds only to O117. The vacancy has itself moved or spread, so that charge's energies and levels include a rearrangement, which the bare defect's may lack. In HSE06's charge +2 the passivant has left the vacancy's neighbours, and bonds only to O82. The vacancy has itself moved or spread, so that charge's energies and levels include a rearrangement, which the bare defect's may lack. In HSE06's charge +1 the passivated vacancy has moved or spread, by the test that the bare one has. Such a charge's energies and levels include that rearrangement. Bare: In HSE06's charge +2 and +1 every held start rebonded, so that the defect left the site at which it was made, or spread into the glass. A level to a charge that stayed includes that rearrangement, which needn't be undone when the carrier returns. Bare: In r²SCAN charge 0 lies 0.98 eV lower, by its relaxation alone, once the defect has moved to a site nearby, which isn't counted here. Bare: In charge −2 the atoms ended in different forms in HSE06 and r²SCAN, so part of their difference is one of structure. With the passivant: In r²SCAN charge +2 lies 0.47 eV lower, by its relaxation alone, once the defect has moved to a site nearby, which isn't counted here. With the passivant: In HSE06 these atoms have left their sites in the clean stack, by up to 2.9 Å: in charge +3 and +2, O50; in charge +1, H251 and O50. The energies and levels of such a charge include that rearrangement. With the passivant: In HSE06's charge +1 the stack has rebonded well beyond the defect, and an atom over 5 Å away has moved by over 1 Å. Its energy and levels include that rearrangement.", "HSE06": 2.57, "HISS": 2.79, "r²SCAN": 2.5}, {"member": "at a depth of 0.6 Å (O210, which was bonded to three Zr)", "note": "At mid-gap HSE06 has the charge +2 when bare, and +3 with the passivant. In HSE06's charge +3 the passivant has left the vacancy's neighbours, and bonds only to O50. The vacancy has itself moved or spread, so that charge's energies and levels include a rearrangement, which the bare defect's may lack. In HSE06's charge +2 the passivant has left the vacancy's neighbours, and bonds only to O50. The vacancy has itself moved or spread, so that charge's energies and levels include a rearrangement, which the bare defect's may lack. With the passivant: In r²SCAN charge +3 lies 1.10 eV lower, by its relaxation alone, once the defect has moved to a site nearby, which isn't counted here. With the passivant: In r²SCAN charge +1 lies 0.67 eV lower, by its relaxation alone, once the defect has moved to a site nearby, which isn't counted here. With the passivant: In HSE06 these atoms have left their sites in the clean stack, by up to 1.6 Å: in charge +3 and +2, O50. The energies and levels of such a charge include that rearrangement. With the passivant: In charge +2 the atoms ended in different forms in HSE06 and r²SCAN, so part of their difference is one of structure.", "HSE06": 2.63, "HISS": 2.88}, {"member": "at a depth of 1.8 Å (O50, which was bonded to four Zr)", "note": "At mid-gap HSE06 has the charge +2 when bare, and +3 with the passivant. In HSE06's charge +3 the passivant has left the vacancy's neighbours, and bonds only to O179. That charge's energies and levels are those of the open vacancy with the passivant beside it. In HSE06's charge +2 the passivant has left the vacancy's neighbours, and bonds only to O221. That charge's energies and levels are those of the open vacancy with the passivant beside it."}, {"member": "at a depth of 5.4 Å (O56, which was bonded to three Zr)", "note": "At mid-gap HSE06 has the charge +2 when bare, and +3 with the passivant. In HSE06's charge +3 the passivant has left the vacancy's neighbours, and bonds only to O194. The vacancy has itself moved or spread, so that charge's energies and levels include a rearrangement, which the bare defect's may lack. In HSE06's charge +2 the passivant has left the vacancy's neighbours, and bonds only to O90. That charge's energies and levels are those of the open vacancy with the passivant beside it. Bare: In charge 0 the atoms ended in different forms in HSE06 and r²SCAN, so part of their difference is one of structure. With the passivant: In HSE06 these atoms have left their sites in the clean stack, by up to 2.2 Å: in charge +3, O194; in charge 0 and −1, H251. The energies and levels of such a charge include that rearrangement. With the passivant: In charge +3 the atoms ended in different forms in HSE06 and r²SCAN, so part of their difference is one of structure.", "HSE06": 2.85, "HISS": 3.03, "r²SCAN": 2.65}]}, {"quantity": "the energy that passivation takes up, in eV, with atoms exchanged with their elements and the Fermi level at mid-gap in amorphous ZrO₂"}, {"quantity": "the level +3/+2 with the passivant, in eV over the valence edge of amorphous ZrO₂", "methods_and_checks": ["Plane-wave PAW DFT, with waves that fade out about a cutoff of 510 eV and end at 561, the one k-point (¼, ¼, ¼) and 0.01 eV of Gaussian smearing. The meta-GGA r²SCAN and the screened hybrid HSE06 each relaxed all the atoms, at a fixed lattice. The learned potential PET-MAD proposed the forms. Each defect is in its lowest held charge, and a group such as OH is whole unless a note says otherwise. A layer's band edges are calculated apart, in the same functional on a k-mesh, and lined up by the potential at its inner atoms. They are the bulk material's, and lack a thin layer's confinement, though a monolayer's are those of the lone sheet. A crystal's have r²SCAN's shift from spin–orbit coupling, which nothing else has, and a glass's lie in the tails of its bands. Against 10 measured activation energies of H₂'s reaction with dangling bonds and of the H's loss, with zero-point terms, HSE06 was 0.35 eV off on average (16% of their size). That missed our marks, but beat predicting no change between like cases. The others' mean misses were: HISS 0.36 eV (17%), r²SCAN 0.39 eV (18%). At the Si and Ge of a channel, its barriers counted from H₂ in the gas were on average 0.33 eV too low (21%), and its energies to free an H atom 0.48 eV too high (18%). Some of the measured barriers count from H₂ dissolved in the oxide, which could move that first error by 0.1 eV (6%) either way. Those are all in Si, SiGe, SiC or SiO₂, and no other material's, passivant's or step's energy was checked. r²SCAN's anharmonic X–H stretches were on average 2.6% from 12 measured ones, some of them on free surfaces. That failed our check, as it did no better between like cases than predicting no change. Against 10 measured levels of dangling bonds at Si and SiC under SiO₂, HSE06 was 0.58 eV off on average (28% of the gap). That failed our check, as it did no better between like cases than predicting no change. On Si its +1/0 levels were on average 0.31 eV too low (28%), and its 0/−1 levels 0.13 eV too high (12%). On SiC those of a C adatom over a second-layer C, which may not be the measured centre, were 2.01 eV too high (62%). Against 46 measured levels of main-group defects in bulk crystals, placed in the middle of such stacks' channels, HSE06 gave a value for 43, and was 0.13 eV off on average (7% of the gap). That missed our marks, but beat predicting no change between like cases. Against 24 measured levels of transition metals placed likewise, HSE06 was 0.18 eV off on average (13% of the gap). That passed our check. Against 9 measured levels in insulators, which are less surely assigned, HSE06 gave a value for 7, and was 0.54 eV off on average (8% of the insulator's calculated gap), mostly too low. That missed our marks, but beat predicting no change between like cases. Against 36 measured valence offsets at insulators, HSE06 was 0.73 eV off on average (36% of their size), mostly too low. That missed our marks, but beat predicting no change between like cases. HSE06's isotropic hyperfine couplings were a median of 22% from 9 measured ones. That missed our marks, but beat predicting no change between like cases."], "members": [{"member": "at a depth of -0.1 Å (O221, which was bonded to two Zr and one Al)", "note": "In HSE06 these two charges are never the lowest together. In HSE06's charge +3 the passivant has left the vacancy's neighbours, and bonds only to O117. The vacancy has itself moved or spread, so that charge's energies and levels include a rearrangement, which the bare defect's may lack. In HSE06's charge +2 the passivant has left the vacancy's neighbours, and bonds only to O82. The vacancy has itself moved or spread, so that charge's energies and levels include a rearrangement, which the bare defect's may lack. In HSE06's charge +1 the passivated vacancy has moved or spread, by the test that the bare one has. Such a charge's energies and levels include that rearrangement. Bare: In HSE06's charge +2 and +1 every held start rebonded, so that the defect left the site at which it was made, or spread into the glass. A level to a charge that stayed includes that rearrangement, which needn't be undone when the carrier returns. Bare: In r²SCAN charge 0 lies 0.98 eV lower, by its relaxation alone, once the defect has moved to a site nearby, which isn't counted here. Bare: In charge −2 the atoms ended in different forms in HSE06 and r²SCAN, so part of their difference is one of structure. With the passivant: In r²SCAN charge +2 lies 0.47 eV lower, by its relaxation alone, once the defect has moved to a site nearby, which isn't counted here. With the passivant: In HSE06 these atoms have left their sites in the clean stack, by up to 2.9 Å: in charge +3 and +2, O50; in charge +1, H251 and O50. The energies and levels of such a charge include that rearrangement. With the passivant: In HSE06's charge +1 the stack has rebonded well beyond the defect, and an atom over 5 Å away has moved by over 1 Å. Its energy and levels include that rearrangement.", "HSE06": 4.74, "HISS": 5.5, "TASK": 4.18, "r²SCAN": 3.9}, {"member": "at a depth of 0.6 Å (O210, which was bonded to three Zr)", "note": "In HSE06 these two charges are never the lowest together. In HSE06's charge +3 the passivant has left the vacancy's neighbours, and bonds only to O50. The vacancy has itself moved or spread, so that charge's energies and levels include a rearrangement, which the bare defect's may lack. In HSE06's charge +2 the passivant has left the vacancy's neighbours, and bonds only to O50. The vacancy has itself moved or spread, so that charge's energies and levels include a rearrangement, which the bare defect's may lack. With the passivant: In r²SCAN charge +3 lies 1.10 eV lower, by its relaxation alone, once the defect has moved to a site nearby, which isn't counted here. With the passivant: In r²SCAN charge +1 lies 0.67 eV lower, by its relaxation alone, once the defect has moved to a site nearby, which isn't counted here. With the passivant: In HSE06 these atoms have left their sites in the clean stack, by up to 1.6 Å: in charge +3 and +2, O50. The energies and levels of such a charge include that rearrangement. With the passivant: In charge +2 the atoms ended in different forms in HSE06 and r²SCAN, so part of their difference is one of structure.", "HSE06": 4.02, "HISS": 4.59, "TASK": 3.57, "r²SCAN": 3.09}, {"member": "at a depth of 1.8 Å (O50, which was bonded to four Zr)", "note": "In HSE06 these two charges are never the lowest together. In HSE06's charge +3 the passivant has left the vacancy's neighbours, and bonds only to O179. That charge's energies and levels are those of the open vacancy with the passivant beside it. In HSE06's charge +2 the passivant has left the vacancy's neighbours, and bonds only to O221. That charge's energies and levels are those of the open vacancy with the passivant beside it.", "HSE06": 4.23, "HISS": 4.83, "TASK": 3.69, "r²SCAN": 3.44}, {"member": "at a depth of 5.4 Å (O56, which was bonded to three Zr)", "note": "In HSE06 these two charges are never the lowest together. In HSE06's charge +3 the passivant has left the vacancy's neighbours, and bonds only to O194. The vacancy has itself moved or spread, so that charge's energies and levels include a rearrangement, which the bare defect's may lack. In HSE06's charge +2 the passivant has left the vacancy's neighbours, and bonds only to O90. That charge's energies and levels are those of the open vacancy with the passivant beside it. Bare: In charge 0 the atoms ended in different forms in HSE06 and r²SCAN, so part of their difference is one of structure. With the passivant: In HSE06 these atoms have left their sites in the clean stack, by up to 2.2 Å: in charge +3, O194; in charge 0 and −1, H251. The energies and levels of such a charge include that rearrangement. With the passivant: In charge +3 the atoms ended in different forms in HSE06 and r²SCAN, so part of their difference is one of structure.", "HSE06": 4.05, "HISS": 4.65, "TASK": 3.65, "r²SCAN": 3.2}], "agreement": {"margin": 0.05, "HISS against HSE06": {"on_each_member's_sign": {"agree": 4, "disagree": 0}, "on_each_pair's_order": {"agree": 5, "disagree": 0, "too_close_to_tell": 1}, "mean_difference": 0.633, "mean_absolute_difference_as_percent_of_the_mean_size": 14.8, "mean_absolute_difference_in_changes_between_members_as_percent_of_their_mean_size": 24.4}, "TASK against HSE06": {"on_each_member's_sign": {"agree": 4, "disagree": 0}, "on_each_pair's_order": {"agree": 4, "disagree": 0, "too_close_to_tell": 2}, "mean_difference": -0.488, "mean_absolute_difference_as_percent_of_the_mean_size": 11.4, "mean_absolute_difference_in_changes_between_members_as_percent_of_their_mean_size": 24.4}, "r²SCAN against HSE06": {"on_each_member's_sign": {"agree": 4, "disagree": 0}, "on_each_pair's_order": {"agree": 5, "disagree": 0, "too_close_to_tell": 1}, "mean_difference": -0.853, "mean_absolute_difference_as_percent_of_the_mean_size": 20.0, "mean_absolute_difference_in_changes_between_members_as_percent_of_their_mean_size": 18.4}}}, {"quantity": "the level +3/+1 with the passivant, in eV over the valence edge of amorphous ZrO₂", "methods_and_checks": ["Plane-wave PAW DFT, with waves that fade out about a cutoff of 510 eV and end at 561, the one k-point (¼, ¼, ¼) and 0.01 eV of Gaussian smearing. The meta-GGA r²SCAN and the screened hybrid HSE06 each relaxed all the atoms, at a fixed lattice. The learned potential PET-MAD proposed the forms. Each defect is in its lowest held charge, and a group such as OH is whole unless a note says otherwise. A layer's band edges are calculated apart, in the same functional on a k-mesh, and lined up by the potential at its inner atoms. They are the bulk material's, and lack a thin layer's confinement, though a monolayer's are those of the lone sheet. A crystal's have r²SCAN's shift from spin–orbit coupling, which nothing else has, and a glass's lie in the tails of its bands. Against 10 measured activation energies of H₂'s reaction with dangling bonds and of the H's loss, with zero-point terms, HSE06 was 0.35 eV off on average (16% of their size). That missed our marks, but beat predicting no change between like cases. The others' mean misses were: HISS 0.36 eV (17%), r²SCAN 0.39 eV (18%). At the Si and Ge of a channel, its barriers counted from H₂ in the gas were on average 0.33 eV too low (21%), and its energies to free an H atom 0.48 eV too high (18%). Some of the measured barriers count from H₂ dissolved in the oxide, which could move that first error by 0.1 eV (6%) either way. Those are all in Si, SiGe, SiC or SiO₂, and no other material's, passivant's or step's energy was checked. r²SCAN's anharmonic X–H stretches were on average 2.6% from 12 measured ones, some of them on free surfaces. That failed our check, as it did no better between like cases than predicting no change. Against 10 measured levels of dangling bonds at Si and SiC under SiO₂, HSE06 was 0.58 eV off on average (28% of the gap). That failed our check, as it did no better between like cases than predicting no change. On Si its +1/0 levels were on average 0.31 eV too low (28%), and its 0/−1 levels 0.13 eV too high (12%). On SiC those of a C adatom over a second-layer C, which may not be the measured centre, were 2.01 eV too high (62%). Against 46 measured levels of main-group defects in bulk crystals, placed in the middle of such stacks' channels, HSE06 gave a value for 43, and was 0.13 eV off on average (7% of the gap). That missed our marks, but beat predicting no change between like cases. Against 24 measured levels of transition metals placed likewise, HSE06 was 0.18 eV off on average (13% of the gap). That passed our check. Against 9 measured levels in insulators, which are less surely assigned, HSE06 gave a value for 7, and was 0.54 eV off on average (8% of the insulator's calculated gap), mostly too low. That missed our marks, but beat predicting no change between like cases. Against 36 measured valence offsets at insulators, HSE06 was 0.73 eV off on average (36% of their size), mostly too low. That missed our marks, but beat predicting no change between like cases. HSE06's isotropic hyperfine couplings were a median of 22% from 9 measured ones. That missed our marks, but beat predicting no change between like cases."], "members": [{"member": "at a depth of -0.1 Å (O221, which was bonded to two Zr and one Al)", "note": "In HSE06's charge +3 the passivant has left the vacancy's neighbours, and bonds only to O117. The vacancy has itself moved or spread, so that charge's energies and levels include a rearrangement, which the bare defect's may lack. In HSE06's charge +2 the passivant has left the vacancy's neighbours, and bonds only to O82. The vacancy has itself moved or spread, so that charge's energies and levels include a rearrangement, which the bare defect's may lack. In HSE06's charge +1 the passivated vacancy has moved or spread, by the test that the bare one has. Such a charge's energies and levels include that rearrangement. Bare: In HSE06's charge +2 and +1 every held start rebonded, so that the defect left the site at which it was made, or spread into the glass. A level to a charge that stayed includes that rearrangement, which needn't be undone when the carrier returns. Bare: In r²SCAN charge 0 lies 0.98 eV lower, by its relaxation alone, once the defect has moved to a site nearby, which isn't counted here. Bare: In charge −2 the atoms ended in different forms in HSE06 and r²SCAN, so part of their difference is one of structure. With the passivant: In r²SCAN charge +2 lies 0.47 eV lower, by its relaxation alone, once the defect has moved to a site nearby, which isn't counted here. With the passivant: In HSE06 these atoms have left their sites in the clean stack, by up to 2.9 Å: in charge +3 and +2, O50; in charge +1, H251 and O50. The energies and levels of such a charge include that rearrangement. With the passivant: In HSE06's charge +1 the stack has rebonded well beyond the defect, and an atom over 5 Å away has moved by over 1 Å. Its energy and levels include that rearrangement.", "HSE06": 3.7, "HISS": 4.26, "TASK": 3.28, "r²SCAN": 2.92}, {"member": "at a depth of 0.6 Å (O210, which was bonded to three Zr)", "note": "In HSE06's charge +3 the passivant has left the vacancy's neighbours, and bonds only to O50. The vacancy has itself moved or spread, so that charge's energies and levels include a rearrangement, which the bare defect's may lack. In HSE06's charge +2 the passivant has left the vacancy's neighbours, and bonds only to O50. The vacancy has itself moved or spread, so that charge's energies and levels include a rearrangement, which the bare defect's may lack. With the passivant: In r²SCAN charge +3 lies 1.10 eV lower, by its relaxation alone, once the defect has moved to a site nearby, which isn't counted here. With the passivant: In r²SCAN charge +1 lies 0.67 eV lower, by its relaxation alone, once the defect has moved to a site nearby, which isn't counted here. With the passivant: In HSE06 these atoms have left their sites in the clean stack, by up to 1.6 Å: in charge +3 and +2, O50. The energies and levels of such a charge include that rearrangement. With the passivant: In charge +2 the atoms ended in different forms in HSE06 and r²SCAN, so part of their difference is one of structure.", "HSE06": 2.99, "HISS": 3.56, "TASK": 2.26, "r²SCAN": 2.13}, {"member": "at a depth of 1.8 Å (O50, which was bonded to four Zr)", "note": "In HSE06's charge +3 the passivant has left the vacancy's neighbours, and bonds only to O179. That charge's energies and levels are those of the open vacancy with the passivant beside it. In HSE06's charge +2 the passivant has left the vacancy's neighbours, and bonds only to O221. That charge's energies and levels are those of the open vacancy with the passivant beside it.", "HSE06": 2.96, "HISS": 3.47, "TASK": 2.34, "r²SCAN": 2.19}, {"member": "at a depth of 5.4 Å (O56, which was bonded to three Zr)", "note": "In HSE06's charge +3 the passivant has left the vacancy's neighbours, and bonds only to O194. The vacancy has itself moved or spread, so that charge's energies and levels include a rearrangement, which the bare defect's may lack. In HSE06's charge +2 the passivant has left the vacancy's neighbours, and bonds only to O90. That charge's energies and levels are those of the open vacancy with the passivant beside it. Bare: In charge 0 the atoms ended in different forms in HSE06 and r²SCAN, so part of their difference is one of structure. With the passivant: In HSE06 these atoms have left their sites in the clean stack, by up to 2.2 Å: in charge +3, O194; in charge 0 and −1, H251. The energies and levels of such a charge include that rearrangement. With the passivant: In charge +3 the atoms ended in different forms in HSE06 and r²SCAN, so part of their difference is one of structure.", "HSE06": 3.13, "HISS": 3.69, "TASK": 2.41, "r²SCAN": 2.28}], "agreement": {"margin": 0.05, "HISS against HSE06": {"on_each_member's_sign": {"agree": 4, "disagree": 0}, "on_each_pair's_order": {"agree": 5, "disagree": 0, "too_close_to_tell": 1}, "mean_difference": 0.55, "mean_absolute_difference_as_percent_of_the_mean_size": 17.2, "mean_absolute_difference_in_changes_between_members_as_percent_of_their_mean_size": 7.6}, "TASK against HSE06": {"on_each_member's_sign": {"agree": 4, "disagree": 0}, "on_each_pair's_order": {"agree": 5, "disagree": 0, "too_close_to_tell": 1}, "mean_difference": -0.623, "mean_absolute_difference_as_percent_of_the_mean_size": 19.5, "mean_absolute_difference_in_changes_between_members_as_percent_of_their_mean_size": 43.6}, "r²SCAN against HSE06": {"on_each_member's_sign": {"agree": 4, "disagree": 0}, "on_each_pair's_order": {"agree": 5, "disagree": 0, "too_close_to_tell": 1}, "mean_difference": -0.815, "mean_absolute_difference_as_percent_of_the_mean_size": 25.5, "mean_absolute_difference_in_changes_between_members_as_percent_of_their_mean_size": 14.4}}}, {"quantity": "the level +2/+1 with the passivant, in eV over the valence edge of amorphous ZrO₂", "methods_and_checks": ["Plane-wave PAW DFT, with waves that fade out about a cutoff of 510 eV and end at 561, the one k-point (¼, ¼, ¼) and 0.01 eV of Gaussian smearing. The meta-GGA r²SCAN and the screened hybrid HSE06 each relaxed all the atoms, at a fixed lattice. The learned potential PET-MAD proposed the forms. Each defect is in its lowest held charge, and a group such as OH is whole unless a note says otherwise. A layer's band edges are calculated apart, in the same functional on a k-mesh, and lined up by the potential at its inner atoms. They are the bulk material's, and lack a thin layer's confinement, though a monolayer's are those of the lone sheet. A crystal's have r²SCAN's shift from spin–orbit coupling, which nothing else has, and a glass's lie in the tails of its bands. Against 10 measured activation energies of H₂'s reaction with dangling bonds and of the H's loss, with zero-point terms, HSE06 was 0.35 eV off on average (16% of their size). That missed our marks, but beat predicting no change between like cases. The others' mean misses were: HISS 0.36 eV (17%), r²SCAN 0.39 eV (18%). At the Si and Ge of a channel, its barriers counted from H₂ in the gas were on average 0.33 eV too low (21%), and its energies to free an H atom 0.48 eV too high (18%). Some of the measured barriers count from H₂ dissolved in the oxide, which could move that first error by 0.1 eV (6%) either way. Those are all in Si, SiGe, SiC or SiO₂, and no other material's, passivant's or step's energy was checked. r²SCAN's anharmonic X–H stretches were on average 2.6% from 12 measured ones, some of them on free surfaces. That failed our check, as it did no better between like cases than predicting no change. Against 10 measured levels of dangling bonds at Si and SiC under SiO₂, HSE06 was 0.58 eV off on average (28% of the gap). That failed our check, as it did no better between like cases than predicting no change. On Si its +1/0 levels were on average 0.31 eV too low (28%), and its 0/−1 levels 0.13 eV too high (12%). On SiC those of a C adatom over a second-layer C, which may not be the measured centre, were 2.01 eV too high (62%). Against 46 measured levels of main-group defects in bulk crystals, placed in the middle of such stacks' channels, HSE06 gave a value for 43, and was 0.13 eV off on average (7% of the gap). That missed our marks, but beat predicting no change between like cases. Against 24 measured levels of transition metals placed likewise, HSE06 was 0.18 eV off on average (13% of the gap). That passed our check. Against 9 measured levels in insulators, which are less surely assigned, HSE06 gave a value for 7, and was 0.54 eV off on average (8% of the insulator's calculated gap), mostly too low. That missed our marks, but beat predicting no change between like cases. Against 36 measured valence offsets at insulators, HSE06 was 0.73 eV off on average (36% of their size), mostly too low. That missed our marks, but beat predicting no change between like cases. HSE06's isotropic hyperfine couplings were a median of 22% from 9 measured ones. That missed our marks, but beat predicting no change between like cases."], "members": [{"member": "at a depth of -0.1 Å (O221, which was bonded to two Zr and one Al)", "note": "In HSE06 these two charges are never the lowest together. In HSE06's charge +3 the passivant has left the vacancy's neighbours, and bonds only to O117. The vacancy has itself moved or spread, so that charge's energies and levels include a rearrangement, which the bare defect's may lack. In HSE06's charge +2 the passivant has left the vacancy's neighbours, and bonds only to O82. The vacancy has itself moved or spread, so that charge's energies and levels include a rearrangement, which the bare defect's may lack. In HSE06's charge +1 the passivated vacancy has moved or spread, by the test that the bare one has. Such a charge's energies and levels include that rearrangement. Bare: In HSE06's charge +2 and +1 every held start rebonded, so that the defect left the site at which it was made, or spread into the glass. A level to a charge that stayed includes that rearrangement, which needn't be undone when the carrier returns. Bare: In r²SCAN charge 0 lies 0.98 eV lower, by its relaxation alone, once the defect has moved to a site nearby, which isn't counted here. Bare: In charge −2 the atoms ended in different forms in HSE06 and r²SCAN, so part of their difference is one of structure. With the passivant: In r²SCAN charge +2 lies 0.47 eV lower, by its relaxation alone, once the defect has moved to a site nearby, which isn't counted here. With the passivant: In HSE06 these atoms have left their sites in the clean stack, by up to 2.9 Å: in charge +3 and +2, O50; in charge +1, H251 and O50. The energies and levels of such a charge include that rearrangement. With the passivant: In HSE06's charge +1 the stack has rebonded well beyond the defect, and an atom over 5 Å away has moved by over 1 Å. Its energy and levels include that rearrangement.", "HSE06": 2.66, "HISS": 3.01, "TASK": 2.37, "r²SCAN": 1.95}, {"member": "at a depth of 0.6 Å (O210, which was bonded to three Zr)", "note": "In HSE06 these two charges are never the lowest together. In HSE06's charge +3 the passivant has left the vacancy's neighbours, and bonds only to O50. The vacancy has itself moved or spread, so that charge's energies and levels include a rearrangement, which the bare defect's may lack. In HSE06's charge +2 the passivant has left the vacancy's neighbours, and bonds only to O50. The vacancy has itself moved or spread, so that charge's energies and levels include a rearrangement, which the bare defect's may lack. With the passivant: In r²SCAN charge +3 lies 1.10 eV lower, by its relaxation alone, once the defect has moved to a site nearby, which isn't counted here. With the passivant: In r²SCAN charge +1 lies 0.67 eV lower, by its relaxation alone, once the defect has moved to a site nearby, which isn't counted here. With the passivant: In HSE06 these atoms have left their sites in the clean stack, by up to 1.6 Å: in charge +3 and +2, O50. The energies and levels of such a charge include that rearrangement. With the passivant: In charge +2 the atoms ended in different forms in HSE06 and r²SCAN, so part of their difference is one of structure.", "HSE06": 1.95, "HISS": 2.54, "TASK": 0.96, "r²SCAN": 1.16}, {"member": "at a depth of 1.8 Å (O50, which was bonded to four Zr)", "note": "In HSE06 these two charges are never the lowest together. In HSE06's charge +3 the passivant has left the vacancy's neighbours, and bonds only to O179. That charge's energies and levels are those of the open vacancy with the passivant beside it. In HSE06's charge +2 the passivant has left the vacancy's neighbours, and bonds only to O221. That charge's energies and levels are those of the open vacancy with the passivant beside it.", "HSE06": 1.69, "HISS": 2.12, "TASK": 0.99, "r²SCAN": 0.94}, {"member": "at a depth of 5.4 Å (O56, which was bonded to three Zr)", "note": "In HSE06 these two charges are never the lowest together. In HSE06's charge +3 the passivant has left the vacancy's neighbours, and bonds only to O194. The vacancy has itself moved or spread, so that charge's energies and levels include a rearrangement, which the bare defect's may lack. In HSE06's charge +2 the passivant has left the vacancy's neighbours, and bonds only to O90. That charge's energies and levels are those of the open vacancy with the passivant beside it. Bare: In charge 0 the atoms ended in different forms in HSE06 and r²SCAN, so part of their difference is one of structure. With the passivant: In HSE06 these atoms have left their sites in the clean stack, by up to 2.2 Å: in charge +3, O194; in charge 0 and −1, H251. The energies and levels of such a charge include that rearrangement. With the passivant: In charge +3 the atoms ended in different forms in HSE06 and r²SCAN, so part of their difference is one of structure.", "HSE06": 2.21, "HISS": 2.72, "TASK": 1.18, "r²SCAN": 1.36}], "agreement": {"margin": 0.05, "HISS against HSE06": {"on_each_member's_sign": {"agree": 4, "disagree": 0}, "on_each_pair's_order": {"agree": 6, "disagree": 0}, "mean_difference": 0.47, "mean_absolute_difference_as_percent_of_the_mean_size": 22.1, "mean_absolute_difference_in_changes_between_members_as_percent_of_their_mean_size": 25.2}, "TASK against HSE06": {"on_each_member's_sign": {"agree": 4, "disagree": 0}, "on_each_pair's_order": {"agree": 5, "disagree": 0, "too_close_to_tell": 1}, "mean_difference": -0.752, "mean_absolute_difference_as_percent_of_the_mean_size": 35.4, "mean_absolute_difference_in_changes_between_members_as_percent_of_their_mean_size": 79.2}, "r²SCAN against HSE06": {"on_each_member's_sign": {"agree": 4, "disagree": 0}, "on_each_pair's_order": {"agree": 6, "disagree": 0}, "mean_difference": -0.775, "mean_absolute_difference_as_percent_of_the_mean_size": 36.4, "mean_absolute_difference_in_changes_between_members_as_percent_of_their_mean_size": 14.5}}}, {"quantity": "the level +1/0 with the passivant, in eV over the valence edge of amorphous ZrO₂", "methods_and_checks": ["Plane-wave PAW DFT, with waves that fade out about a cutoff of 510 eV and end at 561, the one k-point (¼, ¼, ¼) and 0.01 eV of Gaussian smearing. The meta-GGA r²SCAN and the screened hybrid HSE06 each relaxed all the atoms, at a fixed lattice. The learned potential PET-MAD proposed the forms. Each defect is in its lowest held charge, and a group such as OH is whole unless a note says otherwise. A layer's band edges are calculated apart, in the same functional on a k-mesh, and lined up by the potential at its inner atoms. They are the bulk material's, and lack a thin layer's confinement, though a monolayer's are those of the lone sheet. A crystal's have r²SCAN's shift from spin–orbit coupling, which nothing else has, and a glass's lie in the tails of its bands. Against 10 measured activation energies of H₂'s reaction with dangling bonds and of the H's loss, with zero-point terms, HSE06 was 0.35 eV off on average (16% of their size). That missed our marks, but beat predicting no change between like cases. The others' mean misses were: HISS 0.36 eV (17%), r²SCAN 0.39 eV (18%). At the Si and Ge of a channel, its barriers counted from H₂ in the gas were on average 0.33 eV too low (21%), and its energies to free an H atom 0.48 eV too high (18%). Some of the measured barriers count from H₂ dissolved in the oxide, which could move that first error by 0.1 eV (6%) either way. Those are all in Si, SiGe, SiC or SiO₂, and no other material's, passivant's or step's energy was checked. r²SCAN's anharmonic X–H stretches were on average 2.6% from 12 measured ones, some of them on free surfaces. That failed our check, as it did no better between like cases than predicting no change. Against 10 measured levels of dangling bonds at Si and SiC under SiO₂, HSE06 was 0.58 eV off on average (28% of the gap). That failed our check, as it did no better between like cases than predicting no change. On Si its +1/0 levels were on average 0.31 eV too low (28%), and its 0/−1 levels 0.13 eV too high (12%). On SiC those of a C adatom over a second-layer C, which may not be the measured centre, were 2.01 eV too high (62%). Against 46 measured levels of main-group defects in bulk crystals, placed in the middle of such stacks' channels, HSE06 gave a value for 43, and was 0.13 eV off on average (7% of the gap). That missed our marks, but beat predicting no change between like cases. Against 24 measured levels of transition metals placed likewise, HSE06 was 0.18 eV off on average (13% of the gap). That passed our check. Against 9 measured levels in insulators, which are less surely assigned, HSE06 gave a value for 7, and was 0.54 eV off on average (8% of the insulator's calculated gap), mostly too low. That missed our marks, but beat predicting no change between like cases. Against 36 measured valence offsets at insulators, HSE06 was 0.73 eV off on average (36% of their size), mostly too low. That missed our marks, but beat predicting no change between like cases. HSE06's isotropic hyperfine couplings were a median of 22% from 9 measured ones. That missed our marks, but beat predicting no change between like cases."], "members": [{"member": "at a depth of -0.1 Å (O221, which was bonded to two Zr and one Al)", "note": "In HSE06's charge +3 the passivant has left the vacancy's neighbours, and bonds only to O117. The vacancy has itself moved or spread, so that charge's energies and levels include a rearrangement, which the bare defect's may lack. In HSE06's charge +2 the passivant has left the vacancy's neighbours, and bonds only to O82. The vacancy has itself moved or spread, so that charge's energies and levels include a rearrangement, which the bare defect's may lack. In HSE06's charge +1 the passivated vacancy has moved or spread, by the test that the bare one has. Such a charge's energies and levels include that rearrangement. Bare: In HSE06's charge +2 and +1 every held start rebonded, so that the defect left the site at which it was made, or spread into the glass. A level to a charge that stayed includes that rearrangement, which needn't be undone when the carrier returns. Bare: In r²SCAN charge 0 lies 0.98 eV lower, by its relaxation alone, once the defect has moved to a site nearby, which isn't counted here. Bare: In charge −2 the atoms ended in different forms in HSE06 and r²SCAN, so part of their difference is one of structure. With the passivant: In r²SCAN charge +2 lies 0.47 eV lower, by its relaxation alone, once the defect has moved to a site nearby, which isn't counted here. With the passivant: In HSE06 these atoms have left their sites in the clean stack, by up to 2.9 Å: in charge +3 and +2, O50; in charge +1, H251 and O50. The energies and levels of such a charge include that rearrangement. With the passivant: In HSE06's charge +1 the stack has rebonded well beyond the defect, and an atom over 5 Å away has moved by over 1 Å. Its energy and levels include that rearrangement.", "HSE06": 4.22, "HISS": 4.92, "TASK": 3.63, "r²SCAN": 3.48}, {"member": "at a depth of 0.6 Å (O210, which was bonded to three Zr)", "note": "In HSE06's charge +3 the passivant has left the vacancy's neighbours, and bonds only to O50. The vacancy has itself moved or spread, so that charge's energies and levels include a rearrangement, which the bare defect's may lack. In HSE06's charge +2 the passivant has left the vacancy's neighbours, and bonds only to O50. The vacancy has itself moved or spread, so that charge's energies and levels include a rearrangement, which the bare defect's may lack. With the passivant: In r²SCAN charge +3 lies 1.10 eV lower, by its relaxation alone, once the defect has moved to a site nearby, which isn't counted here. With the passivant: In r²SCAN charge +1 lies 0.67 eV lower, by its relaxation alone, once the defect has moved to a site nearby, which isn't counted here. With the passivant: In HSE06 these atoms have left their sites in the clean stack, by up to 1.6 Å: in charge +3 and +2, O50. The energies and levels of such a charge include that rearrangement. With the passivant: In charge +2 the atoms ended in different forms in HSE06 and r²SCAN, so part of their difference is one of structure.", "HSE06": 4.49, "HISS": 5.14, "TASK": 3.94, "r²SCAN": 3.7}, {"member": "at a depth of 5.4 Å (O56, which was bonded to three Zr)", "note": "In HSE06 these two charges are never the lowest together. In HSE06's charge +3 the passivant has left the vacancy's neighbours, and bonds only to O194. The vacancy has itself moved or spread, so that charge's energies and levels include a rearrangement, which the bare defect's may lack. In HSE06's charge +2 the passivant has left the vacancy's neighbours, and bonds only to O90. That charge's energies and levels are those of the open vacancy with the passivant beside it. Bare: In charge 0 the atoms ended in different forms in HSE06 and r²SCAN, so part of their difference is one of structure. With the passivant: In HSE06 these atoms have left their sites in the clean stack, by up to 2.2 Å: in charge +3, O194; in charge 0 and −1, H251. The energies and levels of such a charge include that rearrangement. With the passivant: In charge +3 the atoms ended in different forms in HSE06 and r²SCAN, so part of their difference is one of structure.", "HSE06": 4.42, "HISS": 5.09, "TASK": 4.09, "r²SCAN": 3.62}], "agreement": {"margin": 0.05, "HISS against HSE06": {"on_each_member's_sign": {"agree": 3, "disagree": 0}, "on_each_pair's_order": {"agree": 2, "disagree": 0, "too_close_to_tell": 1}, "mean_difference": 0.673, "mean_absolute_difference_as_percent_of_the_mean_size": 15.4, "mean_absolute_difference_in_changes_between_members_as_percent_of_their_mean_size": 18.5}, "TASK against HSE06": {"on_each_member's_sign": {"agree": 3, "disagree": 0}, "on_each_pair's_order": {"agree": 2, "disagree": 1}, "mean_difference": -0.49, "mean_absolute_difference_as_percent_of_the_mean_size": 11.2, "mean_absolute_difference_in_changes_between_members_as_percent_of_their_mean_size": 96.3}, "r²SCAN against HSE06": {"on_each_member's_sign": {"agree": 3, "disagree": 0}, "on_each_pair's_order": {"agree": 3, "disagree": 0}, "mean_difference": -0.777, "mean_absolute_difference_as_percent_of_the_mean_size": 17.7, "mean_absolute_difference_in_changes_between_members_as_percent_of_their_mean_size": 22.2}}}, {"quantity": "the level 0/−1 with the passivant, in eV over the valence edge of amorphous ZrO₂", "methods_and_checks": ["Plane-wave PAW DFT, with waves that fade out about a cutoff of 510 eV and end at 561, the one k-point (¼, ¼, ¼) and 0.01 eV of Gaussian smearing. The meta-GGA r²SCAN and the screened hybrid HSE06 each relaxed all the atoms, at a fixed lattice. The learned potential PET-MAD proposed the forms. Each defect is in its lowest held charge, and a group such as OH is whole unless a note says otherwise. A layer's band edges are calculated apart, in the same functional on a k-mesh, and lined up by the potential at its inner atoms. They are the bulk material's, and lack a thin layer's confinement, though a monolayer's are those of the lone sheet. A crystal's have r²SCAN's shift from spin–orbit coupling, which nothing else has, and a glass's lie in the tails of its bands. Against 10 measured activation energies of H₂'s reaction with dangling bonds and of the H's loss, with zero-point terms, HSE06 was 0.35 eV off on average (16% of their size). That missed our marks, but beat predicting no change between like cases. The others' mean misses were: HISS 0.36 eV (17%), r²SCAN 0.39 eV (18%). At the Si and Ge of a channel, its barriers counted from H₂ in the gas were on average 0.33 eV too low (21%), and its energies to free an H atom 0.48 eV too high (18%). Some of the measured barriers count from H₂ dissolved in the oxide, which could move that first error by 0.1 eV (6%) either way. Those are all in Si, SiGe, SiC or SiO₂, and no other material's, passivant's or step's energy was checked. r²SCAN's anharmonic X–H stretches were on average 2.6% from 12 measured ones, some of them on free surfaces. That failed our check, as it did no better between like cases than predicting no change. Against 10 measured levels of dangling bonds at Si and SiC under SiO₂, HSE06 was 0.58 eV off on average (28% of the gap). That failed our check, as it did no better between like cases than predicting no change. On Si its +1/0 levels were on average 0.31 eV too low (28%), and its 0/−1 levels 0.13 eV too high (12%). On SiC those of a C adatom over a second-layer C, which may not be the measured centre, were 2.01 eV too high (62%). Against 46 measured levels of main-group defects in bulk crystals, placed in the middle of such stacks' channels, HSE06 gave a value for 43, and was 0.13 eV off on average (7% of the gap). That missed our marks, but beat predicting no change between like cases. Against 24 measured levels of transition metals placed likewise, HSE06 was 0.18 eV off on average (13% of the gap). That passed our check. Against 9 measured levels in insulators, which are less surely assigned, HSE06 gave a value for 7, and was 0.54 eV off on average (8% of the insulator's calculated gap), mostly too low. That missed our marks, but beat predicting no change between like cases. Against 36 measured valence offsets at insulators, HSE06 was 0.73 eV off on average (36% of their size), mostly too low. That missed our marks, but beat predicting no change between like cases. HSE06's isotropic hyperfine couplings were a median of 22% from 9 measured ones. That missed our marks, but beat predicting no change between like cases."], "members": [{"member": "at a depth of -0.1 Å (O221, which was bonded to two Zr and one Al)", "note": "In HSE06's charge +3 the passivant has left the vacancy's neighbours, and bonds only to O117. The vacancy has itself moved or spread, so that charge's energies and levels include a rearrangement, which the bare defect's may lack. In HSE06's charge +2 the passivant has left the vacancy's neighbours, and bonds only to O82. The vacancy has itself moved or spread, so that charge's energies and levels include a rearrangement, which the bare defect's may lack. In HSE06's charge +1 the passivated vacancy has moved or spread, by the test that the bare one has. Such a charge's energies and levels include that rearrangement. Bare: In HSE06's charge +2 and +1 every held start rebonded, so that the defect left the site at which it was made, or spread into the glass. A level to a charge that stayed includes that rearrangement, which needn't be undone when the carrier returns. Bare: In r²SCAN charge 0 lies 0.98 eV lower, by its relaxation alone, once the defect has moved to a site nearby, which isn't counted here. Bare: In charge −2 the atoms ended in different forms in HSE06 and r²SCAN, so part of their difference is one of structure. With the passivant: In r²SCAN charge +2 lies 0.47 eV lower, by its relaxation alone, once the defect has moved to a site nearby, which isn't counted here. With the passivant: In HSE06 these atoms have left their sites in the clean stack, by up to 2.9 Å: in charge +3 and +2, O50; in charge +1, H251 and O50. The energies and levels of such a charge include that rearrangement. With the passivant: In HSE06's charge +1 the stack has rebonded well beyond the defect, and an atom over 5 Å away has moved by over 1 Å. Its energy and levels include that rearrangement.", "HSE06": 4.65, "HISS": 5.38, "TASK": 4.41, "r²SCAN": 3.95}, {"member": "at a depth of 0.6 Å (O210, which was bonded to three Zr)", "note": "In HSE06's charge +3 the passivant has left the vacancy's neighbours, and bonds only to O50. The vacancy has itself moved or spread, so that charge's energies and levels include a rearrangement, which the bare defect's may lack. In HSE06's charge +2 the passivant has left the vacancy's neighbours, and bonds only to O50. The vacancy has itself moved or spread, so that charge's energies and levels include a rearrangement, which the bare defect's may lack. With the passivant: In r²SCAN charge +3 lies 1.10 eV lower, by its relaxation alone, once the defect has moved to a site nearby, which isn't counted here. With the passivant: In r²SCAN charge +1 lies 0.67 eV lower, by its relaxation alone, once the defect has moved to a site nearby, which isn't counted here. With the passivant: In HSE06 these atoms have left their sites in the clean stack, by up to 1.6 Å: in charge +3 and +2, O50. The energies and levels of such a charge include that rearrangement. With the passivant: In charge +2 the atoms ended in different forms in HSE06 and r²SCAN, so part of their difference is one of structure.", "HSE06": 4.73, "HISS": 5.43, "TASK": 4.46, "r²SCAN": 4.01}, {"member": "at a depth of 5.4 Å (O56, which was bonded to three Zr)", "note": "In HSE06 these two charges are never the lowest together. In HSE06's charge +3 the passivant has left the vacancy's neighbours, and bonds only to O194. The vacancy has itself moved or spread, so that charge's energies and levels include a rearrangement, which the bare defect's may lack. In HSE06's charge +2 the passivant has left the vacancy's neighbours, and bonds only to O90. That charge's energies and levels are those of the open vacancy with the passivant beside it. Bare: In charge 0 the atoms ended in different forms in HSE06 and r²SCAN, so part of their difference is one of structure. With the passivant: In HSE06 these atoms have left their sites in the clean stack, by up to 2.2 Å: in charge +3, O194; in charge 0 and −1, H251. The energies and levels of such a charge include that rearrangement. With the passivant: In charge +3 the atoms ended in different forms in HSE06 and r²SCAN, so part of their difference is one of structure.", "HSE06": 4.27, "HISS": 4.94, "TASK": 3.83, "r²SCAN": 3.5}], "agreement": {"margin": 0.05, "HISS against HSE06": {"on_each_member's_sign": {"agree": 3, "disagree": 0}, "on_each_pair's_order": {"agree": 2, "disagree": 0, "too_close_to_tell": 1}, "mean_difference": 0.7, "mean_absolute_difference_as_percent_of_the_mean_size": 15.4, "mean_absolute_difference_in_changes_between_members_as_percent_of_their_mean_size": 13.0}, "TASK against HSE06": {"on_each_member's_sign": {"agree": 3, "disagree": 0}, "on_each_pair's_order": {"agree": 2, "disagree": 0, "too_close_to_tell": 1}, "mean_difference": -0.317, "mean_absolute_difference_as_percent_of_the_mean_size": 7.0, "mean_absolute_difference_in_changes_between_members_as_percent_of_their_mean_size": 43.5}, "r²SCAN against HSE06": {"on_each_member's_sign": {"agree": 3, "disagree": 0}, "on_each_pair's_order": {"agree": 3, "disagree": 0}, "mean_difference": -0.73, "mean_absolute_difference_as_percent_of_the_mean_size": 16.0, "mean_absolute_difference_in_changes_between_members_as_percent_of_their_mean_size": 15.2}}}]}